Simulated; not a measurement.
{"formula": "MgAg12In6", "space_group": "R-3", "property": "relaxed structure and formation energy", "method": {"name": "r²SCAN", "program": "dft", "known_error": "On alloys and other crystals with few anions or none in our tests, it missed measured formation enthalpies by 0.05 eV per atom and volumes by 1.5% on average. Its competing phases and elements may have used any of our builds. Put on one zero, their energies agreed within 0.13 meV per atom in nine of ten, but about one magnetic run in fifty ended in another state."}, "notes": ["A learned potential took the relaxation's first steps, and DFT finished it. No distortion of lower symmetry was looked for, except any that an order of spins or orbitals brings, so the crystal may be unstable against one.", "The hull is built from a list of measured and predicted phases of these elements, in the same method. Most of those were relaxed by a learned potential and then loosely by DFT, which in a few left the potential's cell as it was.", "In our tests the cohesive energies of 22 transition metals missed by 0.4 eV per atom on average, and a compound carries its elements' errors in proportion.", "The states at the Fermi level are averaged over about 0.1 eV.", "A label such as Ag1 counts that element's sites, in the structure's order.", "The formation energy is relative to hcp Mg, fcc Ag and tetragonal In.", "Our list of phases has no other structure of this formula, so none was compared."], "structure": {"cell": {"a": 12.247, "c": 8.785}, "sites": [["Mg", "3a", 0, 0, 0], ["Ag", "18f", 0.0599, 0.2408, 0.0844], ["Ag", "18f", 0.0602, 0.232, 0.4177], ["In", "18f", 0.0551, 0.2193, 0.7464]], "relaxed_in": "r²SCAN", "before_relaxation": {"source": "a calculated one from the Alexandria database", "space_group": "R-3", "cell": {"a": 12.375, "c": 8.877}, "sites": [["Mg", "3a", 0, 0, 0], ["Ag", "18f", 0.0593, 0.2405, 0.0833], ["Ag", "18f", 0.0596, 0.2322, 0.4176], ["In", "18f", 0.0538, 0.2186, 0.7457]]}}, "values": {"formation_energy_eV_per_atom": -0.027, "energy_above_hull_meV_per_atom": 51, "cohesive_energy_eV_per_atom": 2.69, "band_gap_eV": 0.0, "states_at_fermi_level_per_eV_per_atom": 0.32, "unenhanced_sommerfeld_coefficient_mJ_per_K2_per_mol_of_atoms": 0.76, "density_g_per_cm3": 8.77, "volume_Å3_per_atom": 20.02, "magnetic_order": "none", "dimensions_of_bonding": 3, "is_polar": false, "nearest_neighbours_Å": {"Mg–Ag": 2.76, "Ag–In": 2.86}, "neighbours": {"Mg": "6 Ag at 2.76 Å and 6 In at 3.29 Å [distorted icosahedron]", "Ag1": "1 Mg at 2.76 Å, 5 Ag (2 at 2.89, 1 at 2.93 and 2 at 3.05 Å) and 5 In at 2.94 to 3.06 Å", "Ag2": "4 In (1 at 2.86, 2 at 2.89 and 1 at 3.04 Å) and 6 Ag (2 at 2.89, 3 at 2.93 and 1 at 2.95 Å)", "In": "9 Ag at 2.86 to 3.06 Å, 1 In at 3.16 Å and 1 Mg at 3.29 Å"}, "lowest_mixture_of_other_formulas": [{"formula": "Ag3In", "space_group": "Pmmn", "share_of_atoms": 0.632, "formation_energy_eV_per_atom": -0.054, "structure_is_by_analogy": true}, {"formula": "MgAg2In", "space_group": "Fm-3m", "share_of_atoms": 0.21, "formation_energy_eV_per_atom": -0.159, "structure_is_from": "the Materials Project"}, {"formula": "AgIn2", "space_group": "Fm-3m", "share_of_atoms": 0.158, "formation_energy_eV_per_atom": -0.066, "structure_is_by_analogy": true}], "energy_above_that_mixture_meV_per_atom": 51}, "notes_on_the_results": {"notes": ["The AgIn₂ in the mixture lies 19 meV per atom below a measured form, which is in space group I4/mcm (COD 1509415).", "No lower state came from starting with parallel spins."]}, "run_times": {"relaxation_and_ground_state": ["The learned potential PET-MAD, first guess at the structure, which DFT may not use (19 atoms): 10 s on 4 vCPUs (Intel Xeon).", "r²SCAN single point, 2 runs (19 atoms): 22 s (100 k-points, light settings) and 24 s (3×3×3 k-mesh, spin-polarised) on 4 vCPUs (Intel Xeon).", "r²SCAN single point, 3 runs (19 atoms): from 11 s (100 k-points, spin-polarised, light settings) to 23 s (224 k-points) on 16 vCPUs (Intel Xeon), summing to 47 s.", "r²SCAN relaxation (19 atoms, 5×5×5 k-mesh, 5 steps): 19 s on 16 vCPUs (Intel Xeon).", "r²SCAN single point with band energies (19 atoms, 5×5×5 k-mesh, bands at 136 k-points): 48 s on 16 vCPUs (Intel Xeon).", "Together these used 34 vCPU-minutes."]}}